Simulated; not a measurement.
{"fragment": "Ni(Me-amd)2", "formula": "NiC8H18N4", "abbreviations": {"Me-amd": "N,N'-dimethylacetamidinate, C4H9N2"}, "face": "NiSi₂(111)", "about": "Part of a network of reactions for the thermal atomic layer deposition of NiSi2 on itself. The slab was cut from the crystal at rev-vdW-DF2's lattice (a = 5.437 Å), and is 10.9 Å thick, with its lowest 50% of atoms held and Si outermost. In rev-vdW-DF2 it had the lowest surface energy of 18 endings of 9 low-index faces that aren't polar, each in its smallest cell, at chemical potentials midway between those of the film's equilibria with its two neighbouring solids. In rev-vdW-DF2's tests of this slab with Cl, CO and an adatom, a finer k-mesh than the energies' moved an energy of adsorption by up to 0.02 eV (2.5%), a wider cell (where the site was the same) by 0.009 eV (1.1%), and more held layers by 0.01 eV (1.2%), where the percentages are of those energies' mean size.", "method": "Plane-wave PAW DFT. rev-vdW-DF2 made the structures and vibrations, from starts that learned potentials proposed, and r²SCAN+rVV10, optB88-vdW and RPBE are single points on those structures. optB88-vdW is close kin to rev-vdW-DF2, so their agreement shows little, and RPBE has no dispersion, so it binds large fragments too weakly. A star marks what is adsorbed. Each fragment is alone in its cell on a clean face, where a film that grows is crowded and rough. Energies are electronic, with no zero-point energy unless they say so. The slab is Ni48Si96, with its lowest 72 atoms held, in a cell of 1.54 nm² by 30 Å, with a dipole correction. Its k-mesh is 2×2 shifted for structures and 2×2 shifted for energies, which are extrapolated from a Gaussian smearing of 0.2 eV. Each energy had a search for lower electronic states. rev-vdW-DF2's also tested for a magnet, and the other methods have spin only where it found one. Free molecules and solids were relaxed in rev-vdW-DF2 too, in cells and meshes of their own, and each method has one cutoff for them and the slab. Atoms count as bonded within 1.22 times the sum of their covalent radii plus 0.1 Å, and hollows of different stacking aren't told apart. Wavenumbers are with the slab held still, so by the reduced mass the stretch of a bond to one of its atoms is too low, by up to about half where that atom is much the lighter.", "search": "The learned potential PET-MAD relaxed 112 starts, which were made by bringing the free molecule down onto the face, and as that could put its centre on the slab, 72 more that were docked. It then tried 96 changes to the lowest. Another learned potential relaxed 144 more starts. DFT relaxed 3 of the proposed structures.", "known_errors": ["Against 9 binding energies of H, O and small molecules on Ru, Rh and Ir, derived from measurements, the mean absolute error was 0.33 eV (29% of the mean size) in rev-vdW-DF2, 0.49 (43%) in r²SCAN+rVV10, 0.33 (29%) in optB88-vdW and 0.29 (25%) in RPBE. In rev-vdW-DF2, all of them were too strong. RPBE's error is mostly that of NH₃ and two alkanes, which it binds too weakly or not at all. In rev-vdW-DF2, 7 differences between them of over 0.2 eV (0.61 on average) were 25% off, and 100% had the right sign. So rev-vdW-DF2 missed our pass mark (0.2 eV and 25%, with differences under 50% off and 85% right in sign). Trends between faces are barely tested. No measured case had a halogen, a precursor or a large ligand, or was on Mo or a compound.", "In all 26 whole reactions that were checked against tabulated enthalpies (of metal halides, carbonyls and RuO₄), all four methods put the way from the gaseous precursor to the film too far uphill, by a mean 1.6 to 1.9 eV a molecule (47% to 57% of the mean size). Their spread doesn't show this error, and how it's shared among the steps is unknown.", "A random 75 early fragments were searched again, about three times as hard and from another seed. In rev-vdW-DF2 that found a state over 0.1 eV lower (3% of a mean formation energy) in 6 of them, by at most 0.8 eV. The larger ones among them had had about 50 to 65 starts on PET-MAD, where later ones have 112."], "adsorption_energy_eV": {"reaction": "Ni(Me-amd)2(g) → Ni(Me-amd)2*", "rev-vdW-DF2": -3.96, "r²SCAN+rVV10": -4.29, "optB88-vdW": -4.1, "RPBE": -1.86, "range": "2.43 eV, 68% of their mean size (0.33 eV without RPBE)", "signs": "agree"}, "formation_energy_eV": {"reaction": "Ni(solid) + 8 CH4(g) + 4 NH3(g) → Ni(Me-amd)2* + 13 H2(g)", "rev-vdW-DF2": 6.48, "r²SCAN+rVV10": 7.41, "optB88-vdW": 6.11, "RPBE": 10.23, "range": "4.12 eV, 55% of their mean size (1.30 eV without RPBE)", "signs": "agree"}, "desorption": {"about": "Whole, by detailed balance with an ideal gas, assuming that every collision sticks with no barrier, on 15 sites a nm². It may react sooner. The adsorbate's atoms vibrate harmonically on a rigid slab, with imaginary modes and those under 50 cm⁻¹ raised to that, which understates the entropy of what is loosely bound.", "°C": [200, 300, 400], "rev-vdW-DF2_zero_point_change_on_adsorbing_eV": 0.08, "free_energy_of_adsorption_at_10_Pa_eV": {"rev-vdW-DF2": [-2.22, -1.87, -1.52], "r²SCAN+rVV10": [-2.54, -2.19, -1.85], "optB88-vdW": [-2.36, -2.01, -1.66], "RPBE": [-0.12, 0.23, 0.58]}, "log10_rate_constant_per_s": {"rev-vdW-DF2": [-19.9, -12.8, -7.8], "r²SCAN+rVV10": [-23.4, -15.6, -10.2], "optB88-vdW": [-21.4, -14.0, -8.8], "RPBE": [2.5, 5.7, 8.0], "range": [25.9, 21.3, 18.2], "range_without_RPBE": [3.5, 2.8, 2.4]}}, "in_rev-vdW-DF2": {"bonded": "Ni to 1 Ni and 2 Si; N to 1 Si (×2)", "bonds_to_the_slab_Å": {"Ni1–Si(s)": [2.3, 2.35], "Ni1–Ni(s)": [2.45], "N6–Si(s)": [1.82], "N21–Si(s)": [1.8]}, "own_bonds_Å": {"C2–N6": 1.47, "N6–C7": 1.39, "C7–C8": 1.51, "Ni1–N12": 1.97, "C7–N12": 1.31, "N12–C13": 1.46, "C17–N21": 1.47, "N21–C22": 1.39, "C22–C23": 1.51, "Ni1–N27": 1.95, "C22–N27": 1.31, "N27–C28": 1.47}, "bader_charge_e": -1.17, "bader_charges_e": {"Ni1": 0.26, "C2": 0.31, "N6": -1.39, "C7": 1.0, "C8": 0.01, "N12": -1.12, "C13": 0.32, "C17": 0.31, "N21": -1.4, "C22": 1.0, "C23": 0.01, "N27": -1.1, "C28": 0.31}, "work_function_eV": {"clean": 4.74, "with_it": 3.35}, "d_band_centre_of_the_bonded_atoms_when_clean_eV": -2.66, "largest_move_of_a_slab_atom_Å": 0.14, "wavenumbers_cm-1": "52 65 67 75 79 104 106 116 130 133 139 155 162 180 181 188 214 219 235 256 262 270 284 310 326 366 379 391 406 497 503 553 560 640 656 809 820 963 967 989 997 1020 1022 1066 1072 1083 1093 1100 1102 1106 1118 1142 1144 1286 1290 1346 1347 1379 1382 1401 1404 1411 1418 1423 1424 1431 1432 1433 1439 1441 1448 1449 1455 1537 1541 2858 2901 2905 2915 2936 2938 2958 2961 2970 2975 2986 2987 3006 3007 3016 3020 3050 3057", "poses_and_their_eV_above_it_on_the_structures_mesh": [["Ni to 1 Ni and 2 Si; N to 1 Si (×2)", 0.0], ["Ni to 2 Ni and 4 Si; N to 1 Si (×2)", 0.25], ["Ni to 1 Ni and 1 Si; N to 1 Si (×2)", 0.31]], "structure_Å": "Ni1 0.00 0.00 1.41; C2 -2.04 -3.89 2.53; H3 -1.32 -4.62 2.14; H4 -3.06 -4.26 2.28; H5 -1.93 -3.85 3.62; N6 -1.74 -2.58 1.93; C7 -2.18 -1.48 2.66; C8 -3.39 -1.64 3.55; H9 -4.04 -0.76 3.46; H10 -3.10 -1.74 4.61; H11 -3.98 -2.52 3.26; N12 -1.56 -0.33 2.56; C13 -2.07 0.81 3.32; H14 -2.24 0.56 4.38; H15 -1.33 1.62 3.26; H16 -3.01 1.19 2.88; C17 1.32 4.27 2.54; H18 2.24 4.88 2.62; H19 0.59 4.85 1.95; H20 0.89 4.12 3.54; N21 1.54 2.98 1.87; C22 1.90 1.93 2.71; C23 2.96 2.20 3.75; H24 3.34 3.22 3.66; H25 3.80 1.51 3.59; H26 2.59 2.04 4.78; N27 1.35 0.74 2.60; C28 1.88 -0.33 3.46; H29 2.92 -0.58 3.19; H30 1.85 -0.05 4.52; H31 1.27 -1.23 3.32; Ni(s) -0.50 -0.77 -0.87; Si(s) 1.68 -0.66 -0.01; Si(s) -1.49 1.16 0.01; Si(s) -1.55 -2.58 0.12; Si(s) 1.72 3.03 0.08"}, "run_times": ["a search for a fragment's poses with the learned potential PET-MAD (175 atoms): 3,430 s on 16 vCPUs (AMD EPYC).", "relaxations with a learned potential, and not DFT (175 atoms): 66 s on one shared H100.", "rev-vdW-DF2 relaxation of a slab, 4 runs (144 to 175 atoms): 56 to 874 s each on 16 vCPUs (AMD EPYC, Intel Xeon).", "rev-vdW-DF2 single point on a slab, with a search for lower electronic states, 3 runs (144 to 175 atoms): 43 to 743 s each on 16 vCPUs (AMD EPYC, Intel Xeon).", "r²SCAN+rVV10 single point on a slab, with a search for lower electronic states, 2 runs (144 to 175 atoms): 229 to 293 s each on 16 vCPUs (AMD EPYC).", "optB88-vdW single point on a slab, with a search for lower electronic states, 2 runs (144 to 175 atoms): 49 to 56 s each on 16 vCPUs (AMD EPYC).", "RPBE single point on a slab, with a search for lower electronic states, 2 runs (144 to 175 atoms): 35 to 200 s each on 16 vCPUs (AMD EPYC, Intel Xeon).", "rev-vdW-DF2 force constants of an adsorbate by finite differences in the DFT code, 6 runs (175 atoms): 853 to 4,071 s each on 16 vCPUs (AMD EPYC, Intel Xeon)."]}